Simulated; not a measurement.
{"formula": "LaY2Te3", "space_group": "P-3m1", "property": "electric field gradients and quadrupole couplings", "method": {"name": "r²SCAN+rVV10", "program": "dft", "known_error": "In our tests on 74 crystals, 83 quadrupole couplings of various elements lay typically 10% from the measured ones, and within 25% four times in five, though small ones can be far off."}, "notes": ["The gradients are for atoms at rest. Vzz is the tensor's principal value of largest size. A coupling is the size of eQVzz/h, for the isotope's tabulated quadrupole moment Q (Stone, IAEA, INDC(NDS)-0833, 2021). A site's number counts its element's sites in the structure's order.", "Spin–orbit coupling is left out, which can move the gradients at and beside Te. In our tests it moved some heavy elements' by next to nothing, and Bi's in Bi₂Se₃ by over half."], "caution": "Some of these results are doubtful; see the notes after them.", "structure": {"cell": {"a": 4.395, "c": 10.924}, "sites": [["La", "1a", 0, 0, 0], ["Y", "2d", "1/3", "2/3", 0.3375], ["Te", "1b", 0, 0, 0.5], ["Te", "2d", "1/3", "2/3", 0.8183]], "relaxed_in": "r²SCAN+rVV10", "starting_structure": "a calculated one from the Open Quantum Materials Database"}, "values": {"sites": {"La": {"Vzz_1e21_V_per_m2": -0.64, "asymmetry": 0.0, "Vzz_axis": "along c", "isotope": "139La", "quadrupole_coupling_size_MHz": 3.19, "highest_NQR_line_MHz": 0.683}, "Y": {"Vzz_1e21_V_per_m2": -0.01}, "Te1": {"Vzz_1e21_V_per_m2": -1.87, "asymmetry": 0.0}, "Te2": {"Vzz_1e21_V_per_m2": 0.69, "asymmetry": 0.0}}}, "ground_state": {"method": "r²SCAN+rVV10", "program": "dft", "energy_above_hull_meV_per_atom": 18, "magnetic_order": "none"}, "notes_on_the_results": {"notes": ["At Y, Te1 and Te2, a coarser mesh of k-points may change the gradient by up to a quarter, or by 0.04 × 10²¹ V/m² where it is small.", "At Y the asymmetry comes out as 0.00. Only Vzz is given as a value, and it shows only that the gradient is near zero, since in a metal so small a one may be mostly the k-mesh's noise."]}, "run_times": {"this_property": ["r²SCAN+rVV10 single point with electric field gradients, 2 runs (6 atoms): 9 s (1,125 k-points) and 15 s (2,888 k-points) on 16 vCPUs (AMD EPYC)."]}}